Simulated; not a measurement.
{"material": "amorphous Ho₀.₇Ta₀.₃O₁.₈ on 4H-SiC", "family": "amorphous insulators on GaN and silicon carbide", "design": {"channel": "4H-SiC", "host": "Ho", "guest": "Ta", "share": 0.3, "nitrogen": 0}, "what": "one cell of amorphous Ho₀.₇Ta₀.₃O₁.₈", "formula": "Ho24Ta10O61", "method": "Quenched from the melt with the learned potential PET-MAD, which also gave the vibrations, and relaxed with its cell in r²SCAN (our DFT code). The gap with vibrations is from one snapshot, so its difference from the gap at rest is noisy. A gap is at Γ. It passes over one filled level for every 20 anions, and up to as many empty ones that are spread over fewer than ten atoms. The optical permittivity is from r²SCAN in VASP.", "check_against_measurements": {"summary": "Barriers for holes were compared with 18 photoemission values from three groups, mostly of simple oxides on GaN. A change of insulator within one group's values was 0.63 eV off, against 1.03 eV for predicting no change, but among the metal oxides alone it was hardly better than predicting no change. Barriers for electrons failed the same check (1.6 eV off, no better than no change), and oxynitrides, the interface's own dipole and the other properties are unchecked.", "properties": {"barrier for holes": {"bar": "missed, with an error in a change of 0.63 eV, where 0.5 was allowed and predicting no change gives 1.03", "least_change_taken_as_resolved": "0.65 eV"}}, "failed": {"barrier for electrons": "an error in a change of 1.63 eV, against a bar of 0.50 and 1.60 for predicting no change"}}, "known_limit": "Against 12 measured cases on GaN and SiC, ten of this method's conduction edges were within about 0.8 eV, as often high as low. MgO's was about 3 eV too low, and that of an oxide of Al and Ti 1.5 eV too high. So a change in the barrier for electrons between insulators was no better than predicting none. Where our DFT code holds a lanthanide's 4f shell in the core, it uses pslibrary's PAW files with an added f projector. That projector was set by agreement with VASP, so a repeat in VASP isn't wholly independent.", "caveats": ["The learned potential treated Ho as Y. DFT has Ho with its 4f shell in the core, so the edges leave out any 4f levels.", "By our own rule, a cell is partly crystallised if its cations' strongest Bragg peak is over half a perfect crystal's. Glassy ones have 0.15 to 0.4 of it, and some lie between.", "The hybrid's gaps of these glasses can miss those of real films by about 2 eV either way. Silica's is 9.9 eV against a measured 8.9 (Afanas'ev and Stesmans, 2000), and MgO's barriers on GaN are 2.3 eV for holes and 0.1 for electrons, against a measured 1.2 and 2.8 (Supardan and colleagues, 2019)."], "quench_ps": 13.8, "partly_crystallised": false, "density_g_cm3": 8.901, "optical_permittivity_zz": 4.154, "gap_ev": {"r2scan": 4.383, "hse06": 5.465, "dielectric_dependent_pbe0": 6.148, "dielectric_dependent_pbe0_with_vibrations": 5.803}, "cations": {"Ho": {"anions_around": 7.167, "median_bond_angstrom": 2.313}, "Ta": {"anions_around": 5.9, "median_bond_angstrom": 1.972}}, "largest_force_left_ev_angstrom": 0.014, "structure_from_learned_potential": {"lattice_angstrom": [[11.015, 0.0, 0.0], [0.0, 11.015, 0.0], [0.0, 0.0, 11.015]], "sites_fractional": [["Ho", 0.9357, 0.9033, 0.4041], ["O", 0.5054, 0.1338, 0.8743], ["Ho", 0.1471, 0.7202, 0.5748], ["Ho", 0.1677, 0.4321, 0.1031], ["O", 0.9829, 0.5207, 0.5606], ["Ho", 0.0402, 0.7393, 0.1634], ["Ho", 0.702, 0.7094, 0.2507], ["O", 0.3533, 0.6936, 0.9168], ["O", 0.2059, 0.5462, 0.4567], ["O", 0.8466, 0.4685, 0.8912], ["O", 0.2057, 0.8594, 0.1563], ["O", 0.4344, 0.9457, 0.9915], ["O", 0.7611, 0.7902, 0.4455], ["Ho", 0.3694, 0.162, 0.0239], ["O", 0.613, 0.7905, 0.8761], ["Ho", 0.1714, 0.333, 0.7865], ["O", 0.2751, 0.0924, 0.1908], ["Ho", 0.9277, 0.273, 0.9502], ["O", 0.5127, 0.1715, 0.2095], ["O", 0.0726, 0.0282, 0.2991], ["O", 0.5471, 0.32, 0.9959], ["Ta", 0.8871, 0.4842, 0.2271], ["O", 0.8481, 0.6148, 0.1181], ["Ta", 0.1368, 0.0148, 0.1154], ["Ho", 0.9471, 0.1909, 0.2824], ["O", 0.0749, 0.5173, 0.7816], ["O", 0.7078, 0.028, 0.882], ["Ta", 0.55, 0.9503, 0.866], ["O", 0.0266, 0.8935, 0.0127], ["O", 0.5289, 0.0395, 0.4311], ["O", 0.7826, 0.0804, 0.3193], ["Ta", 0.1313, 0.1216, 0.5517], ["O", 0.9655, 0.1329, 0.5049], ["O", 0.2861, 0.597, 0.696], ["Ho", 0.7258, 0.6253, 0.9372], ["O", 0.7809, 0.9428, 0.6576], ["O", 0.9173, 0.3691, 0.3728], ["O", 0.5685, 0.5338, 0.8673], ["O", 0.1566, 0.1308, 0.7176], ["Ho", 0.3366, 0.4374, 0.5815], ["O", 0.5795, 0.6533, 0.0965], ["O", 0.4774, 0.9413, 0.7109], ["Ho", 0.8501, 0.9855, 0.0412], ["O", 0.7851, 0.2173, 0.09], ["O", 0.0304, 0.5573, 0.2829], ["Ho", 0.3478, 0.2534, 0.3051], ["O", 0.1241, 0.2922, 0.9645], ["O", 0.3226, 0.587, 0.1601], ["Ta", 0.7882, 0.7801, 0.6224], ["O", 0.9911, 0.1145, 0.1011], ["O", 0.7364, 0.2534, 0.8552], ["O", 0.2872, 0.1275, 0.4673], ["Ho", 0.6256, 0.4786, 0.473], ["O", 0.6271, 0.2044, 0.6338], ["O", 0.3922, 0.8063, 0.2908], ["O", 0.7524, 0.4359, 0.6413], ["O", 0.1106, 0.6176, 0.0143], ["Ho", 0.5282, 0.8302, 0.4633], ["O", 0.095, 0.7848, 0.3655], ["Ho", 0.4053, 0.7807, 0.0967], ["O", 0.9555, 0.7868, 0.5757], ["O", 0.6052, 0.8809, 0.2695], ["O", 0.1403, 0.7724, 0.7814], ["O", 0.9336, 0.0767, 0.8578], ["Ho", 0.5796, 0.3558, 0.7643], ["Ta", 0.6521, 0.1842, 0.9902], ["O", 0.9557, 0.3118, 0.7415], ["Ho", 0.4482, 0.4943, 0.0299], ["Ta", 0.8975, 0.4789, 0.7248], ["O", 0.3388, 0.3355, 0.1243], ["Ho", 0.246, 0.9159, 0.3633], ["O", 0.2807, 0.4657, 0.9105], ["Ho", 0.8093, 0.1364, 0.7013], ["Ho", 0.4577, 0.1177, 0.6151], ["O", 0.1516, 0.3333, 0.3073], ["O", 0.873, 0.8445, 0.2098], ["Ho", 0.4756, 0.6682, 0.7459], ["O", 0.3326, 0.7792, 0.5097], ["O", 0.3773, 0.2884, 0.7041], ["O", 0.209, 0.0523, 0.9625], ["O", 0.9604, 0.367, 0.1309], ["O", 0.6152, 0.7368, 0.6213], ["O", 0.651, 0.0277, 0.095], ["Ta", 0.6197, 0.0493, 0.2758], ["O", 0.1489, 0.3237, 0.5561], ["O", 0.7348, 0.5061, 0.3032], ["O", 0.5119, 0.4994, 0.633], ["Ho", 0.0919, 0.9637, 0.8278], ["Ta", 0.1966, 0.6251, 0.8627], ["Ho", 0.362, 0.6184, 0.3466], ["O", 0.4374, 0.4074, 0.4089], ["O", 0.5549, 0.6427, 0.3892], ["O", 0.8263, 0.6592, 0.7495], ["O", 0.1351, 0.9517, 0.5519], ["Ta", 0.0727, 0.4327, 0.4397]]}, "structure_after_r2scan": {"lattice_angstrom": [[10.973, 0.04, -0.169], [0.04, 10.983, -0.089], [-0.169, -0.089, 10.443]], "sites_fractional": [["Ho", 0.9391, 0.9205, 0.4243], ["O", 0.4578, 0.0748, 0.8412], ["Ho", 0.142, 0.6778, 0.5685], ["Ho", 0.1566, 0.4221, 0.1032], ["O", 0.0059, 0.5135, 0.5513], ["Ho", 0.0295, 0.7289, 0.1806], ["Ho", 0.7111, 0.7203, 0.2715], ["O", 0.3259, 0.7115, 0.9156], ["O", 0.2166, 0.5257, 0.4317], ["O", 0.7844, 0.5088, 0.8435], ["O", 0.2076, 0.8417, 0.1704], ["O", 0.5334, 0.8119, 0.9234], ["O", 0.7493, 0.8187, 0.4785], ["Ho", 0.3302, 0.18, 0.9635], ["O", 0.77, 0.8329, 0.866], ["Ho", 0.1636, 0.3534, 0.7652], ["O", 0.291, 0.0833, 0.1533], ["Ho", 0.9528, 0.2356, 0.9287], ["O", 0.5457, 0.1745, 0.2045], ["O", 0.0853, 0.0167, 0.2969], ["O", 0.5184, 0.2955, 0.9609], ["Ta", 0.85, 0.4642, 0.2], ["O", 0.8327, 0.6162, 0.112], ["Ta", 0.1425, 0.9915, 0.0997], ["Ho", 0.9511, 0.1765, 0.2717], ["O", 0.0462, 0.5107, 0.8093], ["O", 0.6551, 0.0495, 0.9658], ["Ta", 0.5748, 0.9471, 0.8273], ["O", 0.0248, 0.8747, 0.0073], ["O", 0.5386, 0.0373, 0.4346], ["O", 0.7885, 0.0719, 0.4015], ["Ta", 0.1442, 0.1279, 0.5535], ["O", 0.9816, 0.1365, 0.4946], ["O", 0.2593, 0.5552, 0.7001], ["Ho", 0.6901, 0.6603, 0.9459], ["O", 0.6849, 0.982, 0.6883], ["O", 0.911, 0.3543, 0.3559], ["O", 0.5384, 0.5486, 0.8747], ["O", 0.1373, 0.1397, 0.7283], ["Ho", 0.3462, 0.4174, 0.5697], ["O", 0.576, 0.6542, 0.1194], ["O", 0.4585, 0.9139, 0.6754], ["Ho", 0.8432, 0.9632, 0.0245], ["O", 0.7063, 0.3728, 0.1445], ["O", 0.0279, 0.5304, 0.2593], ["Ho", 0.3578, 0.2283, 0.288], ["O", 0.1478, 0.2737, 0.9505], ["O", 0.3344, 0.6006, 0.1609], ["Ta", 0.7824, 0.8099, 0.6674], ["O", 0.9996, 0.0988, 0.0832], ["O", 0.7519, 0.268, 0.9092], ["O", 0.3013, 0.1143, 0.4675], ["Ho", 0.6282, 0.4684, 0.4581], ["O", 0.6289, 0.2231, 0.6451], ["O", 0.4099, 0.8163, 0.3137], ["O", 0.7591, 0.4257, 0.6078], ["O", 0.1012, 0.6133, 0.031], ["Ho", 0.5331, 0.8357, 0.4964], ["O", 0.0823, 0.7731, 0.3897], ["Ho", 0.4134, 0.7804, 0.1023], ["O", 0.9123, 0.9254, 0.6357], ["O", 0.6232, 0.9051, 0.2171], ["O", 0.1202, 0.7532, 0.7632], ["O", 0.9048, 0.0625, 0.8421], ["Ho", 0.6234, 0.3886, 0.773], ["Ta", 0.6561, 0.2214, 0.0429], ["O", 0.9444, 0.3127, 0.7315], ["Ho", 0.4446, 0.4836, 0.0408], ["Ta", 0.8934, 0.4877, 0.7064], ["O", 0.3374, 0.331, 0.1204], ["Ho", 0.2431, 0.9017, 0.3807], ["O", 0.2688, 0.4715, 0.9258], ["Ho", 0.8144, 0.1324, 0.647], ["Ho", 0.4626, 0.1205, 0.6308], ["O", 0.1479, 0.3019, 0.2926], ["O", 0.872, 0.8479, 0.226], ["Ho", 0.4381, 0.675, 0.7383], ["O", 0.3349, 0.7369, 0.5324], ["O", 0.3553, 0.278, 0.7123], ["O", 0.2093, 0.0114, 0.9356], ["O", 0.9534, 0.3484, 0.1064], ["O", 0.6207, 0.7412, 0.6807], ["O", 0.7735, 0.125, 0.1625], ["Ta", 0.6443, 0.0538, 0.2959], ["O", 0.1551, 0.3157, 0.5452], ["O", 0.7732, 0.5419, 0.3408], ["O", 0.5126, 0.5023, 0.6263], ["Ho", 0.0697, 0.9471, 0.7902], ["Ta", 0.1804, 0.6248, 0.8769], ["Ho", 0.3795, 0.6176, 0.3569], ["O", 0.4456, 0.3944, 0.3904], ["O", 0.569, 0.6495, 0.4089], ["O", 0.8783, 0.6697, 0.6762], ["O", 0.1412, 0.9523, 0.5637], ["Ta", 0.0707, 0.4229, 0.4079]]}, "run_times": ["r²SCAN and HSE06 on the channel's crystal in our DFT code (8 atoms): 8 s on 16 vCPUs (Intel Xeon).", "melt, quench and vibrations of the glass with PET-MAD, 6 runs (95 atoms): 1,827 to 1,907 s each on 4 vCPUs (AMD EPYC).", "r²SCAN relaxation of the glass in our DFT code, 6 runs (95 atoms): 103 to 598 s each on 16 vCPUs (AMD EPYC).", "levels of the glass in our DFT code, once with HSE06 and twice with dielectric-dependent PBE0, 6 runs (95 atoms): 207 to 459 s each on 16 vCPUs (AMD EPYC, Intel Xeon).", "melt and quench of the insulator on the channel with PET-MAD, 10 runs (264 atoms): 748 to 2,140 s each on 16 vCPUs (AMD EPYC, Intel Xeon).", "r²SCAN relaxation of the stack in our DFT code, 10 runs (360 atoms): 237 to 390 s each on 16 vCPUs (AMD EPYC, Intel Xeon)."]}